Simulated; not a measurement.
{"step": "CHCHCH* → C2H2* + CH*", "face": "CoSi₂(110)", "about": "Part of a network of reactions for the thermal atomic layer deposition of CoSi2 on itself. The slab was cut from the crystal at rev-vdW-DF2's lattice (a = 5.349 Å), and is 7.6 Å thick, with its lowest 60% of atoms held and Co and Si outermost. In rev-vdW-DF2 its surface energy is 16% above that of the lowest face that was tried, (111), at chemical potentials midway between those of the film's equilibria with its two neighbouring solids. In rev-vdW-DF2's tests of this slab with Cl, CO and an adatom, a finer k-mesh than the energies' moved an energy of adsorption by up to 0.03 eV (1.8%), a wider cell (where the site was the same) by 0.02 eV (1.3%), and more held layers by 0.03 eV (1.8%), where the percentages are of those energies' mean size.", "method": "Plane-wave PAW DFT in our DFT code. rev-vdW-DF2 made the structures and vibrations, from starts that learned potentials proposed, and r²SCAN+rVV10, optB88-vdW and RPBE are single points on those structures. optB88-vdW is close kin to rev-vdW-DF2, so their agreement shows little, and RPBE has no dispersion, so it binds large fragments too weakly. A star marks what is adsorbed. Each fragment is alone in its cell on a clean face, where a film that grows is crowded and rough. Energies are electronic, with no zero-point energy unless they say so. The slab is Co30Si60, with its lowest 54 atoms held, in a cell of 1.21 nm² by 25 Å, with a dipole correction. Its k-mesh is 2×2 shifted for structures and 3×3 shifted for energies, which are extrapolated from a Gaussian smearing of 0.2 eV. Each energy had a search for lower electronic states. rev-vdW-DF2's also tested for a magnet, and the other methods have spin only where it found one. Wavenumbers are with the slab held still, so by the reduced mass the stretch of a bond to one of its atoms is too low, by up to about half where that atom is much the lighter. Reactants and products are each at their lowest found, and apart, from runs that aren't among those timed here. Atoms count as bonded within 1.22 times the sum of their covalent radii plus 0.1 Å, and hollows of different stacking aren't told apart.", "search": "The learned potential PET-MAD began 18 scans and 40 guesses with the bonds half made, and refined the lowest, which it also tried at 24 other places. Another learned potential climbed from 32 copies of the lowest tops. DFT tried 2 of the lowest paths, and a lower one may exist. Moves between sites and conformers are taken to be faster than the step. One calculator jumped between all these structures, which is the likely cause of any warning on its trajectory's energy.", "known_errors": ["Against 15 barriers of small molecules on Ru, Rh, Ir and NiAl, derived from measurements (three are those of functionals that match molecular beams, one of them RPBE), the mean absolute error was 0.41 eV (46% of the mean size) in rev-vdW-DF2, 0.50 (55%) in r²SCAN+rVV10, 0.35 (39%) in optB88-vdW and 0.16 (18%) in RPBE. On average rev-vdW-DF2 put the 7 from the gas 0.56 eV (77%) too low, the 5 splittings on the surface 0.29 eV (31%) too low and the 3 recombinations 0.28 eV (22%) too high. In rev-vdW-DF2, 29 differences between them of over 0.2 eV (0.87 on average) were 58% off, and 86% had the right sign. So rev-vdW-DF2 missed our pass mark (0.2 eV and 25%, with differences under 50% off and 85% right in sign). RPBE met it. Trends between faces are barely tested. No measured case had a halogen, a precursor or a large ligand, or was on Mo or a silicide.", "A random 162 steps were searched again on PET-MAD alone, about three times as hard and from another seed. In rev-vdW-DF2 its top was over 0.1 eV lower (about 14% of a typical barrier) in 24, and that much higher in 11. Only 10 of the lower ones were converged saddles that lead to the products, and those were at most 0.5 eV lower.", "As a test of the program alone, VASP made r²SCAN+rVV10 single points on the same structures for 1099 steps of smaller fragments without spin. Its barriers differed from our DFT code's by a mean 0.004 eV (0.6% of their mean size), and by at most 0.03."], "outcome": "The top is a saddle that was converged on DFT's forces, with a negative curvature along its mode. DFT relaxations from its two sides gave the structures before and after it. Those could stop at 0.05 eV/Å, so either may be a shelf and no true minimum.", "top_above_the_reactants_eV": {"rev-vdW-DF2": 2.21, "r²SCAN+rVV10": 2.32, "optB88-vdW": 2.2, "RPBE": 2.24, "range": "0.12 eV, 5% of their mean size (0.12 eV without RPBE)"}, "reaction_energy_eV": {"rev-vdW-DF2": 0.79, "r²SCAN+rVV10": 0.64, "optB88-vdW": 0.81, "RPBE": 0.76, "range": "0.17 eV, 23% of their mean size (0.17 eV without RPBE)", "signs": "agree"}, "rates": {"about": "By transition-state theory, at kT/h over the highest in free energy of the top and the two sides, with no tunnelling, diffusion or count of equivalent paths. Where two fragments meet, a constant is per site, and is to be multiplied by both coverages. The adsorbate's atoms vibrate harmonically on a rigid slab, with imaginary modes and those under 50 cm⁻¹ raised to that, which understates the entropy of what is loosely bound.", "°C": [200, 300, 400], "forward": {"rev-vdW-DF2_zero_point_change_to_the_top_eV": -0.15, "rev-vdW-DF2_prefactor_over_the_top_at_300_°C_per_s": "1.4e+13", "log10_rate_constant_per_s": {"rev-vdW-DF2": [-8.9, -5.0, -2.2], "r²SCAN+rVV10": [-10.1, -5.9, -3.0], "optB88-vdW": [-8.8, -4.9, -2.1], "RPBE": [-9.2, -5.2, -2.4], "range": [1.3, 1.0, 0.9], "range_without_RPBE": [1.3, 1.0, 0.9]}}, "backward": {"rev-vdW-DF2_zero_point_change_to_the_top_eV": -0.07, "rev-vdW-DF2_prefactor_over_the_top_at_300_°C_per_s": "1.3e+13", "log10_rate_constant_per_s": {"rev-vdW-DF2": [-1.4, 1.2, 3.0], "r²SCAN+rVV10": [-4.1, -1.0, 1.1], "optB88-vdW": [-1.0, 1.5, 3.3], "RPBE": [-1.9, 0.8, 2.7], "range": [3.1, 2.5, 2.2], "range_without_RPBE": [3.1, 2.5, 2.2]}}}, "in_rev-vdW-DF2": {"apart": {"CHCHCH*": "C to 1 Co and 1 Si (×2); C to 1 Co", "CH*": "C to 2 Co and 2 Si", "C2H2*": "C to 1 Co and 1 Si (×2)"}, "along_the_path": {"before": {"eV_against_the_top_on_the_structures_mesh": -1.0, "parting_C3–C5_Å": 1.53, "bonded": "C to 2 Si (×2); C to 1 Co"}, "top": {"eV_against_the_top_on_the_structures_mesh": 0.0, "parting_C3–C5_Å": 2.43, "bonded": "C to 2 Si (×2); C to 1 Co and 1 Si"}, "after": {"eV_against_the_top_on_the_structures_mesh": -0.08, "parting_C3–C5_Å": 3.03, "bonded": "C to 2 Si (×2); C to 1 Co and 1 Si"}}, "at_the_top": {"bonds_to_the_slab_Å": {"C1–Si(s)": [1.94, 1.98], "C3–Co(s)": [1.94], "C3–Si(s)": [2.15], "C5–Si(s)": [1.83, 1.83]}, "own_bonds_Å": {"C1–H2": 1.1, "C1–C3": 1.45, "C3–H4": 1.1, "C5–H6": 1.09}, "bader_charge_e": -2.84, "bader_charges_e": {"C1": -1.09, "H2": 0.06, "C3": -0.4, "H4": 0.06, "C5": -1.54, "H6": 0.07}, "work_function_eV": {"clean": 5.09, "with_it": 4.66}, "d_band_centre_of_the_bonded_atoms_when_clean_eV": -1.17, "largest_move_of_a_slab_atom_Å": 0.18, "wavenumbers_cm-1": "258i 200 320 369 415 534 559 593 637 728 838 851 1013 1070 1165 2956 2999 3075", "structure_Å": "C1 0.00 0.00 1.32; H2 0.09 0.45 2.32; C3 -0.60 -1.32 1.27; H4 -0.93 -1.69 2.25; C5 1.17 -2.99 1.25; H6 1.23 -3.10 2.34; Si(s) -1.46 0.17 -0.01; Si(s) 1.13 0.83 -0.01; Co(s) -1.87 -2.12 0.04; Si(s) -0.05 -3.57 0.02; Si(s) 2.44 -2.59 0.00"}}, "run_times": ["a search for a fragment's poses with the learned potential PET-MAD (96 atoms): 577 s on 16 vCPUs (AMD EPYC).", "a search for a step's saddles with the learned potential PET-MAD (96 atoms): 1,844 s on 16 vCPUs (Intel Xeon).", "rev-vdW-DF2 search for a saddle and its ends in our DFT code, with the learned potential PET-MAD choosing the steps (96 atoms): 604 s on 16 vCPUs (AMD EPYC).", "rev-vdW-DF2 relaxation of a slab in our DFT code (90 atoms): 25 s on 16 vCPUs (AMD EPYC).", "rev-vdW-DF2 single point on a slab in our DFT code, with a search for lower electronic states, 3 runs (90 to 96 atoms): 59 to 470 s each on 16 vCPUs (AMD EPYC, Intel Xeon).", "r²SCAN+rVV10 single point on a slab in our DFT code, with a search for lower electronic states, 2 runs (90 to 96 atoms): 130 to 132 s each on 16 vCPUs (AMD EPYC).", "optB88-vdW single point on a slab in our DFT code, with a search for lower electronic states, 2 runs (90 to 96 atoms): 99 to 154 s each on 16 vCPUs (Intel Xeon).", "RPBE single point on a slab in our DFT code, with a search for lower electronic states, 2 runs (90 to 96 atoms): 38 to 42 s each on 16 vCPUs (AMD EPYC).", "searches for saddles and their ends with a learned potential, and not DFT (96 atoms): 20 s on one shared H100.", "rev-vdW-DF2 force constants of an adsorbate by finite differences in our DFT code (96 atoms): 737 s on 16 vCPUs (Intel Xeon)."]}